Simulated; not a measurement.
{"formula": "Ca8AgAu2", "space_group": "Cm", "property": "plasma frequency and Fermi velocity", "method": {"name": "r²SCAN", "program": "The DFT code and BoltzTraP2 26.3.1", "known_error": "In our tests on 28 metals, its plasma frequencies missed the measured ones by 13% in the median and were mostly too high, most of all in the magnets Fe and FeSn, at 1.7 and 2.6 times the measured."}, "notes": ["BoltzTraP2 interpolated the bands from 1328 irreducible k-points. The sums over the Fermi surface are at 300 K, without spin–orbit coupling. The plasma frequency is Drude's, unscreened. All electrons are taken to have one mean free path λ, which isn't calculated. Correlations that make electrons heavier are left out."], "structure": {"cell": {"a": 9.175, "b": 13.315, "c": 6.126, "beta": 105.97}, "sites": [["Ca", "2a", 0, 0, 0], ["Ca", "2a", 0.2639, 0, 0.6154], ["Ca", "4b", 0.1283, 0.2714, 0.8032], ["Ca", "4b", 0.3309, 0.3687, 0.3935], ["Ca", "4b", 0.4293, 0.1322, 0.2042], ["Ag", "2a", 0.6334, 0, 0.9536], ["Au", "4b", 0.1325, 0.1857, 0.3109]], "relaxed_in": "r²SCAN", "starting_structure": "a calculated one from the Alexandria database"}, "values": {"plasma_frequency_eV": 2.51, "rms_fermi_velocity_1e5_m_per_s": 3.17, "resistivity_times_mean_free_path_1e-16_ohm_m2": 27.4, "lowest_plasma_frequency_eV": 2.35, "highest_plasma_frequency_eV": 2.67, "resistivity_times_mean_free_path_along_best_axis_1e-16_ohm_m2": 24.9, "resistivity_times_mean_free_path_along_worst_axis_1e-16_ohm_m2": 29.5}, "ground_state": {"method": "r²SCAN", "program": "dft", "energy_above_hull_meV_per_atom": 70, "magnetic_order": "none"}, "notes_on_the_results": {"notes": ["The plasma frequency is 2.67 eV at 2° from [10−1], 2.50 along b and 2.35 at 25° from [101], with a root mean square of 2.51. On their own k-mesh, these sums have 0.78 states per eV and atom at the Fermi level.", "The resistivity times λ is 24.9 × 10⁻¹⁶ Ω m² along [10−1], 28.1 along b and 29.5 at 24° from [101], with a harmonic mean of 27.4."]}, "run_times": {"this_property": ["r²SCAN single point with band energies, 7 runs (11 atoms, 150 k-points): from 22 s (bands at 63 k-points) to 97 s (bands at 1,328 k-points) on 16 vCPUs (AMD EPYC), summing to 5.7 min.", "BoltzTraP2, band interpolation and Boltzmann transport, 4 runs (11 atoms, 8 bands): from 3 s (63 irreducible k-points) to 9 s (1,328 irreducible k-points) on 4 vCPUs (AMD EPYC), summing to 18 s.", "Together these used 92 vCPU-minutes."]}}